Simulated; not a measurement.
{"formula": "NaNbO3", "space_group": "Pmn2_1", "property": "relaxed structure and formation energy", "method": {"name": "r²SCAN", "program": "dft", "known_error": "On oxides and halides in our tests, it missed measured formation enthalpies by 0.07 eV per atom and volumes by 1% on average. Its competing phases and elements may have used any of our builds. Put on one zero, their energies agreed within 0.13 meV per atom in nine of ten, but about one magnetic run in fifty ended in another state."}, "notes": ["A learned potential took the relaxation's first steps, and DFT finished it. No distortion of lower symmetry was looked for, except any that an order of spins or orbitals brings, so the crystal may be unstable against one.", "The hull is built from a list of measured and predicted phases of these elements, in the same method. Most of those were relaxed by a learned potential and then loosely by DFT, which in a few left the potential's cell as it was.", "In our tests the cohesive energies of 22 transition metals missed by 0.4 eV per atom on average, and a compound carries its elements' errors in proportion.", "A label such as Na1 counts that element's sites, in the structure's order.", "The formation energy is relative to bcc Na, bcc Nb and O₂ molecules.", "The gap in r²SCAN is typically 20 to 30% too narrow, by our tests."], "values": {"formation_energy_eV_per_atom": -2.739, "energy_above_hull_meV_per_atom": 0, "cohesive_energy_eV_per_atom": 5.94, "band_gap_eV": 2.83, "gap_is_direct": true, "least_direct_gap_eV": 2.83, "density_g_per_cm3": 4.6, "volume_Å3_per_atom": 11.84, "magnetic_order": "none", "dimensions_of_bonding": 3, "is_polar": true, "nearest_neighbours_Å": {"Nb–O": 1.89, "Na–O": 2.3}, "neighbours": {"Na1": "10 O at 2.38 to 3.11 Å [2 more O at 3.35 Å]", "Na2": "9 O at 2.30 to 2.95 Å [3 more O at 3.17 to 3.22 Å]", "Nb": "6 O at 1.89 to 2.13 Å [NbO₆ octahedron, uneven bonds, angles 83 to 97°]", "O1": "2 Nb at 1.98 Å (168° apart) and 4 Na (2 at 2.55 to 2.62 and 2 at 2.95 to 2.98 Å)", "O2": "2 Nb at 1.98 Å (148° apart) and 3 Na (1 at 2.30, 1 at 2.53 and 1 at 3.11 Å)", "O3 and O4": "2 Nb (1 at 1.89 and 1 at 2.11 to 2.13 Å) (150 to 161° apart) and 3 Na at 2.38 to 2.84 Å"}, "shortest_distances_of_other_pairs_Å": {"Na–Nb": 3.23, "Na–Na": 3.8, "Nb–Nb": 3.82}, "lowest_mixture_of_other_formulas": [{"formula": "Na2Nb4O11", "space_group": "Cc", "share_of_atoms": 0.68, "formation_energy_eV_per_atom": -2.81, "structure_is_from": "the Materials Project"}, {"formula": "Na3NbO4", "space_group": "C2/m", "share_of_atoms": 0.32, "formation_energy_eV_per_atom": -2.438, "structure_is_from": "the Materials Project"}], "energy_above_that_mixture_meV_per_atom": -48}, "measured": ["Measured on NaNbO3 (Pbcm): band gap 3.26 eV.", "Measured on NaNbO3 (Pbcm): band gap 3.4 eV (approximate typical value).", "Measured on NaNbO3 (orthorhombic perovskite, Pbcm): band gap 3.45 eV.", "Measured on NaNbO3 (orthorhombic, Pbcm): density 4.55 g/cm³.", "Measured on NaNbO3 (lueshite, Pbcm): density 4.44 g/cm³.", "Measured on NaNbO3 (perovskite type): density 4.556 g/cm³ (X-ray cell volume).", "Measured on NaNbO3 (Pbcm): formation enthalpy -1315.9 kJ/mol (298 K).", "Measured on NaNbO3 (orthorhombic, Pbcm): formation enthalpy -1287 kJ/mol (298 K).", "Measured on NaNbO3 (rhombic, Pbcm): formation enthalpy -1325 kJ/mol, or -2.747 eV/atom (298 K).", "Measured on NaNbO3 (Pbcm): smallest direct gap 4.45 eV (295 K, spectroscopic ellipsometry).", "Measured on NaNbO3 (Pbcm): volume 11.88 Å³/atom (diffraction).", "Measured on NaNbO3 (Pbcm): volume 11.89 Å³/atom (diffraction)."], "structure": {"cell": {"a": 7.755, "b": 5.549, "c": 5.504}, "sites": [["Na", "2a", 0, 0.2131, 0], ["Na", "2a", 0, 0.7334, 0.4925], ["Nb", "4b", 0.2462, 0.7443, 0.0042], ["O", "2a", 0, 0.2628, 0.5398], ["O", "2a", 0, 0.7667, 0.9089], ["O", "4b", 0.2154, 0.959, 0.2661], ["O", "4b", 0.2165, 0.457, 0.1826]], "relaxed_in": "r²SCAN", "before_relaxation": {"source": "a calculated one from the Materials Project", "space_group": "Pmn2_1", "cell": {"a": 7.801, "b": 5.583, "c": 5.521}, "sites": [["Na", "2a", 0, 0.2104, 0], ["Na", "2a", 0, 0.7311, 0.4917], ["Nb", "4b", 0.2463, 0.7445, 0.0042], ["O", "2a", 0, 0.2658, 0.5513], ["O", "2a", 0, 0.7694, 0.9041], ["O", "4b", 0.2111, 0.9584, 0.2704], ["O", "4b", 0.2124, 0.4547, 0.1829]]}}, "notes_on_the_results": {"notes": ["Through its 10 O, Na1 shares faces with 2 Na and 4 Nb, edges with 4 Na and 4 Nb, and corners with 8 Na. Through its 9 O, Na2 shares faces with 2 Na and 2 Nb, edges with 4 Na and 6 Nb, and corners with 6 Na. Through its 6 O, Nb shares faces with 3 Na, edges with 5 Na, and corners with 6 Nb (Nb–O–Nb 148 to 168°).", "Another structure of this formula, a measured one (COD 9013407) in space group R3c, lies 3 meV per atom below the crystal, which counts as a tie, and has nearly the same volume.", "No moments survive from a start with parallel spins.", "The band gap is direct, at Γ."]}, "run_times": {"relaxation_and_ground_state": ["The learned potential PET-MAD, first guess at the structure, which DFT may not use (20 atoms): 17 s on 4 vCPUs (AMD EPYC).", "r²SCAN single point (20 atoms, 36 k-points, spin-polarised): 23 s on 4 vCPUs (AMD EPYC).", "r²SCAN relaxation (20 atoms, 36 k-points, 7 steps): 35 s on 4 vCPUs (AMD EPYC).", "r²SCAN relaxation (20 atoms, 150 k-points, 2 steps): 13 s on 16 vCPUs (AMD EPYC).", "r²SCAN single point with band energies (20 atoms, 36 k-points, bands at 70 k-points): 16 s on 16 vCPUs (AMD EPYC).", "r²SCAN single point with band energies (20 atoms, 36 k-points, bands at 9 k-points): 13 s on 4 vCPUs (AMD EPYC).", "Together these used 14 vCPU-minutes."]}}